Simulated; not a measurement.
{"formula": "LaCoSi3", "space_group": "I4mm", "property": "electric field gradients and quadrupole couplings", "method": {"name": "r²SCAN", "program": "dft", "known_error": "In our tests on 74 crystals, 83 quadrupole couplings of various elements lay typically 10% from the measured ones, and within 25% four times in five, though small ones can be far off."}, "notes": ["The gradients are for atoms at rest. Vzz is the tensor's principal value of largest size. A coupling is the size of eQVzz/h, for the isotope's tabulated quadrupole moment Q (Stone, IAEA, INDC(NDS)-0833, 2021). A site's number counts its element's sites in the structure's order."], "caution": "Some of these results are doubtful; see the notes after them.", "values": {"sites": {"La": {"Vzz_1e21_V_per_m2": 3.31, "asymmetry": 0.0, "isotope": "139La", "quadrupole_coupling_size_MHz": 16.5, "highest_NQR_line_MHz": 3.54}, "Co": {"Vzz_1e21_V_per_m2": -2.22, "asymmetry": 0.0, "Vzz_axis": "along c (towards a neighbouring Si)", "isotope": "59Co", "quadrupole_coupling_size_MHz": 22.5, "highest_NQR_line_MHz": 4.82}, "Si1": {"Vzz_1e21_V_per_m2": -2.76, "asymmetry": 0.0}, "Si2": {"Vzz_1e21_V_per_m2": 5.92, "asymmetry": 0.12}}}, "structure": {"cell": {"a": 4.167, "c": 9.641}, "sites": [["La", "2a", 0, 0, 0], ["Co", "2a", 0, 0, 0.3428], ["Si", "2a", 0, 0, 0.5795], ["Si", "4b", 0, 0.5, 0.2434]], "relaxed_in": "r²SCAN", "starting_structure": "a calculated one from the Materials Project"}, "ground_state": {"method": "r²SCAN", "program": "dft", "energy_above_hull_meV_per_atom": 0, "magnetic_order": "none"}, "notes_on_the_results": {"notes": ["By Löwdin's projections, Co's d orbitals hold 8.05 electrons, and dxy + dx²−y² − (dxz + dyz)/2 − dz² is −0.06, with z along the axis of Vzz. These counts move charge from anions to cations, so they compare only between sites with like neighbours, and to about 0.03 electron. A positive imbalance makes Vzz more positive, but uneven p orbitals, which aren't counted, often outweigh it.", "At La, Si1 and Si2, a coarser mesh of k-points may change the gradient by up to a quarter, or by 0.04 × 10²¹ V/m² where it is small."]}, "run_times": {"this_property": ["r²SCAN single point with electric field gradients, 2 runs (5 atoms): 21 s (2,304 k-points) and 23 s (4,800 k-points) on 4 vCPUs.", "r²SCAN single point (5 atoms, 1,125 k-points): 15 s on 4 vCPUs (Intel Xeon).", "Together these used 3.9 vCPU-minutes."]}}